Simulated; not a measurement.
{"formula": "Sc9HfZr2", "space_group": "P4/mmm", "property": "magnetic moments under pressure", "method": {"name": "r²SCAN, from cells of slightly less and more volume with the shape and atoms relaxed, at 0 K", "program": "dft", "known_error": "In our tests of r²SCAN on three strongly magnetic metals, the net moment's fall with pressure was within 12% of the measured one in two of them, but three times too small in YFe₂, and in 29 crystals whose d ln m/d ln V was 1 or more, another meta-GGA found no magnetic order in half, and typically differed by a factor of two in the rest."}, "notes": ["The values leave out spin–orbit coupling.", "The remaining notes are on the crystal's structure and ground state.", "r²SCAN can give a metal moments that are too large, or that the real one lacks, and can choose the wrong order."], "values": {"log_moment_slope_with_log_volume": 1.29, "hydrostatic_bulk_modulus_GPa": 61.9}, "structure": {"cell": {"a": 4.605, "c": 13.651}, "sites": [["Sc", "1a", 0, 0, 0], ["Sc", "2e", 0, 0.5, 0.5], ["Sc", "2g", 0, 0, 0.3345], ["Sc", "4i", 0, 0.5, 0.1677], ["Hf", "1c", 0.5, 0.5, 0], ["Zr", "2h", 0.5, 0.5, 0.3336]], "relaxed_in": "r²SCAN", "starting_structure": "a calculated one from the Alexandria database"}, "ground_state": {"method": "r²SCAN", "program": "dft", "energy_above_hull_meV_per_atom": 102, "magnetic_order": "antiferromagnetic"}, "notes_on_the_results": {"notes": ["With 2% less and more volume (steps of 0.02 in ln V), and the shape and atoms relaxed, in the same magnetic order, the pressure changes by +1.27 and −1.20 GPa, which is a bulk modulus of 61.9 GPa. Each 1% of volume changes a by 0.35% and c by 0.30%.", "The integral of the spin density's size, which is 0.38 μB per atom, changes by −2.85% when squeezed and by +2.31% when stretched, so d ln m/d ln V is 1.29."]}, "run_times": {"this_property": ["r²SCAN relaxation in a fixed cell, 7 runs (24 atoms, 162 k-points, spin-polarised): from 94 s (1 step) to 2.7 min (3 steps) on 16 vCPUs (AMD EPYC), summing to 15 min."]}}